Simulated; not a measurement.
{"guest": "Si", "face": "Mo(111)", "about": "Si on the face and between the atoms under it. That bears on whether it gathers at the face of a growing film of Mo, or is buried in it. The face was cut from the crystal with a = 3.15 Å.", "coverage": "1 Si atom in the cell, or 1.9 on each nm²", "method": "Plane-wave PAW DFT in VASP 6.6.1, with its usual datasets at 450 eV. rev-vdW-DF2 made the structures, from the proposals of the learned potential PET-MAD. RPBE, BEEF-vdW and r²SCAN+rVV10 are single points on those, with all lengths scaled to each one's own lattice. The face is an ideal one, in a small cell with no other defect, and energies are electronic unless they say otherwise. The slab is Mo36, 9.7 Å thick with its lowest 9 atoms held, in a cell of 0.52 nm² by 23.5 Å. Its k-mesh is 3×3 for structures and 5×5 for energies, which are extrapolated from a Gaussian smearing of 0.2 eV, and have a dipole correction. The slab's runs have no spin, and each state was tested for a magnet from one start in rev-vdW-DF2. As the clean slab relaxed, an atom moved by 0.34 Å from the ideal cut. Against rev-vdW-DF2's, lengths are +0.9% in RPBE, +0.6% in BEEF-vdW, +0.0% in r²SCAN+rVV10. A depth is measured from the surface that a ball of radius 4 Å traces as it rolls over the film's nuclei. An atom is on the face where that is negative, shallow down to 2.15 Å, and deep from there to 4.3 Å.", "search": "PET-MAD relaxed 76 starts of the atom, on the face and under it, and found 2 minima that leave the other atoms on their sites. DFT relaxed the lowest few of each zone, and also started in up to three shallow holes where PET-MAD has no minimum. A zone's state is the lowest that ended there. Any structure in which whole planes of the film had slid was set aside, even if lower, since these values are for the unfaulted film. PET-MAD then tried 0 bands between near minima, and 0 pushes of the atom. A top is the highest saddle that DFT converged on the lowest route that was found between two states, and was followed down on both sides. A route may begin at any site on the face whose depth is less than −0.8 Å, since moves along the face are taken to be easier. A lower state or route may exist, and a hop this near the face needn't have the bulk's barrier. Last, as a test, each buried state with a film atom over 0.6 Å off its clean site was shaken at random, by about 0.08 Å an atom, and relaxed again. One such shake can miss an unstable state.", "known_errors": ["Our check against measurements, mostly quoted ones, had only lone atoms in pure metals, with no halogen and only two on a lattice site. It added the interstitials' zero-point energies. For the deepest H's energy against the enthalpy of solution in the bulk, in 14 cases (H), rev-vdW-DF2 was off by a mean 0.11 eV (24% of their mean size), and by 21% in the changes between them, which met our mark. The first figure is 42% in RPBE, 52% in BEEF-vdW and 23% in r²SCAN+rVV10. For the face's state against the deepest, beside the enthalpy of segregation, in 15 cases (C, S, Si and H), rev-vdW-DF2 was off by a mean 0.29 eV (23% of their mean size), and by 56% in the changes between them, which missed our mark. The first figure is 25% in RPBE, 25% in BEEF-vdW and 30% in r²SCAN+rVV10. Those on a lattice site were off by 0.70 eV (50%) and 0.75 eV (79%), against measurements that we had marked beforehand as weak.", "For the barriers against measured ones, most of which are of diffusion in the bulk and were set beside the inner hop's, in 15 cases (C, H, N and O), rev-vdW-DF2 was off by a mean 0.24 eV (18% of their mean size), and by 34% in the changes between them, which missed our mark. The first figure is 17% in RPBE, 19% in BEEF-vdW and 19% in r²SCAN+rVV10.", "In random samples, the differences between a case's states and tops moved by a mean 0.01 eV (1% of their mean size) and at most 0.10 eV, in 174 cases, with two more k-points each way in rev-vdW-DF2. Lone atoms' formation energies then moved by a mean 0.01 eV (1% of their mean size) and at most 0.14 eV, in 171 cases. The Bader charges' grid wasn't tested.", "Our DFT code, a second code with its own datasets, differed on the energies between states and tops by a mean 0.02 eV (1% of their mean size) and at most 0.14 eV, in 122 cases, and in r²SCAN+rVV10 by a mean 0.02 eV (1% of their mean size) and at most 0.15 eV, in 122 cases. It didn't repeat the formation energies.", "On lattice sites, a larger slab moved those differences in rev-vdW-DF2 by a mean 0.11 eV (13% of their mean size) and at most 0.53 eV, in 18 cases, and the formation energies by a mean 0.09 eV (5% of their mean size) and at most 0.59 eV, in 20 cases.", "Between the atoms, a larger slab moved those differences in rev-vdW-DF2 by a mean 0.08 eV (4% of their mean size) and at most 0.37 eV, in 9 cases, and the formation energies by a mean 0.05 eV (4% of their mean size) and at most 0.20 eV, in 9 cases.", "With three times the starts, on the same potential, 1 of 119 states and 1 of 15 tops were new or over 0.05 eV lower."], "barriers": {"from the face to the deep state": "None is given, as the deep state fell when shaken."}, "run_times": ["rev-vdW-DF2 single points on a crystal at several volumes in VASP, 2 runs (1 to 2 atoms): 353 to 395 s each on 16 vCPUs (AMD EPYC).", "RPBE single points on a crystal at several volumes in VASP, 2 runs (1 to 2 atoms): 23 to 25 s each on 16 vCPUs (AMD EPYC).", "BEEF-vdW single points on a crystal at several volumes in VASP, 2 runs (1 to 2 atoms): 395 to 420 s each on 16 vCPUs (AMD EPYC).", "r²SCAN+rVV10 single points on a crystal at several volumes in VASP, 2 runs (1 to 2 atoms): 94 to 367 s each on 16 vCPUs (AMD EPYC).", "a search with the learned potential PET-MAD, 4 runs (36 to 37 atoms): 21 to 120 s each on 16 vCPUs (AMD EPYC, Intel Xeon).", "rev-vdW-DF2 relaxation of a slab in VASP, with the learned potential PET-MAD choosing the steps, 9 runs (36 to 37 atoms): 427 to 1,560 s each on 16 vCPUs (AMD EPYC, Intel Xeon).", "rev-vdW-DF2 single point on a slab in VASP, with Bader's charges by critic2, 3 runs (36 to 37 atoms): 460 to 761 s each on 16 vCPUs (AMD EPYC, Intel Xeon).", "RPBE, BEEF-vdW and r²SCAN+rVV10 single points on a slab in VASP, 3 runs (36 to 37 atoms): 1,402 to 2,441 s each on 16 vCPUs (AMD EPYC, Intel Xeon).", "rev-vdW-DF2 test for spin in VASP (36 atoms): 1,509 s on 16 vCPUs (AMD EPYC).", "rev-vdW-DF2 test for spin, force constants of a guest, and single point without it in VASP, 2 runs (37 atoms): 1,710 to 7,317 s each on 16 vCPUs (AMD EPYC)."]}